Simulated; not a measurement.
{"property": "core-level binding energies and their shifts (XPS)", "surface": "α-cristobalite SiO₂(101) with 4.9 single silanols per nm²", "species": "What this step leaves on the surface.", "step": "Oxidant's insertion, on α-cristobalite SiO₂(101) with 4.9 single silanols per nm²: first SiMe₂(OMe)₂ binds at O–H and loses OMe as MeOH; and in this step O₃ enters the grafted atom's bond to Me", "equation": "O–SiMe₂(OMe)* + O₃ → O–SiMe(OMe)(OOOMe)*", "notation": "A star marks what is bound to the surface. The atoms before a grafted atom count the surface's hydrogens that its ligands have taken, and it may be bonded to more. Me is methyl and OMe is methoxo.", "molecules": ["SiMe₂(OMe)₂, dimethoxydimethylsilane", "O₃, ozone"], "structure_from": "r²SCAN+rVV10 in our DFT code relaxed it, after a search with a learned potential. In that functional the step's energy is -3.06 eV, where a negative one is downhill. That doesn't show that the step occurs, and the product may have lower forms.", "series": ["Core levels after a step on α-cristobalite SiO₂(101) with 4.9 single silanols per nm²: first a precursor of Si binds at O–H and loses OMe as MeOH; and in this step O₃ enters the grafted atom's bond to Me, changing the rest of the precursor"], "slab": "The slab was cut from the bulk crystal, with two sheets of tetrahedra. Its lowest layers are held at the bulk's places, and their cut bonds are capped with H. Its top was annealed with the learned potential PET-MAD-S 1.6, and r²SCAN+rVV10 then chose among several forms. Here its cell has 68 O, 33 Si, 24 H and 3 C in all, on 1.63 nm², which makes 0.61 of the added species per nm².", "definition": "A binding energy is the energy that takes one electron out of that atom's core shell, with the other electrons relaxed and the nuclei held, as in the main line of an X-ray photoelectron spectrum (XPS). It counts from the clean face's vacuum level, with the substrate's own lines held where they are on the clean face, as spectra are aligned in practice. A measured spectrum counts from the sample's Fermi level, and so lies several eV lower, so it's the distances between the lines here, the substrate's included, that compare with one. A shift is this line less the other, so that a positive one is a higher binding energy. Its initial-state part is the change in the depth of the shell's Kohn–Sham level without a hole, and its final-state part is the rest, which is negative where the hole is better screened. Satellites, multiplets and vibrations are left out.", "method": "Plane-wave PAW DFT in VASP 6.6.1, in r²SCAN, HSE06 and PBEsol, all on that one structure, with a cutoff of 450 eV, real-space projectors, Gaussian smearing of 0.05 eV, the Γ point, and the Coulomb kernel cut off across the vacuum. The PAW files are O, Si_GW, H and C. Each energy is the difference of two self-consistent total energies, with and without the hole (ΔSCF). The hole is spherical and has no spin, and the rest of the core is frozen. The runs have no spin. The electron leaves the slab. Our own classical correction turns the thin slab, with a hole in every cell, into a thick solid with one hole. It treats the hole as a charge in a layered dielectric (after Komsa and Pasquarello, Phys. Rev. Lett. 110, 095505, 2013), whose permittivity is the slab's own answer to a field in r²SCAN. With a hole the bands' fillings are held, with few or no empty bands, so VASP's warnings of too few bands and of their order are expected. The energy is minimised until a step gains under 3 meV, or for at most 16 steps (twice, if those still gain over 30), in PBEsol from the ground state's orbitals, and then in each other functional from the last one's. That aims at the state which grows out of the ground state, though where the hole pulls an empty level down, electrons can drift into it. Charges are Bader's, from critic2, and count the hole's own. They're only a rough guide to a shift, since a hole makes its atom's basin swell, and the border between two atoms of one element moves easily. So a species' gain of Bader electrons overstates what the hole draws from the slab, most of all where its atom is bonded to the surface. A bond here is a distance within about 0.4 Å of the sum of two covalent radii. For H that is 0.3 Å, so a line's fragment may be named without an H that bridges to the surface.", "scale": "The calculation gives only differences, so each functional is made to match one measured line of each element, which no shift depends on: Si 2p3/2 at 107.1 eV in SiH4 gas (our estimate from the 107.3 eV that Ozaki et al., 2016 give for Si 2p, which we take for the doublet's centre); O 1s at 539.9 eV in H2O gas (as given by Ozaki et al., 2016); C 1s at 290.84 eV in CH4 gas (as given by Wang and Chong, 2025).", "known_errors": "Our lab check was on OH, water and small molecules on oxides, half of them on TiO₂. r²SCAN missed 14 measured shifts between two lines of one element in one sample by 0.30 eV on average, or 11% of their mean size (HSE06 by 0.31 eV and PBEsol by 0.29 eV), and by 1.1 at most, and had the right sign in 14 of the 14 of 0.2 eV or more. It missed 4 distances between lines of unlike elements by 0.34 eV on average, or 0.16% (HSE06 by 0.26 eV and PBEsol by 0.53 eV), and by 0.5 at most. That met our own marks. It had no case like this one, with such a species on this sort of substrate, so these values' errors may be larger. On the molecules by which we chose the PAW files, r²SCAN's shifts differed on average from those of all-electron PySCF, whose whole core relaxes, by 0.18 eV for Si (7%; 6 molecules; 0.11 eV in the final-state part alone), 0.03 eV for O (2%; 8 molecules; 0.05 eV in the final-state part alone) and 0.05 eV for C (1%; 10 molecules; 0.03 eV in the final-state part alone). In tests on a few insulators and semiconductors, a line moved by 0.03 eV on average and 0.16 at most with the holes twice as far apart, at the same coverage (21 holes, in PBEsol); by 0.03 eV on average and 0.10 at most with a thicker slab (9 holes, in PBEsol); by 0.01 eV on average and 0.08 at most with a finer k-mesh (15 holes, in PBEsol); by 0.03 eV on average and 0.13 at most with a cutoff of 600 eV and exact projectors (9 holes, in r²SCAN). Between our thin slabs of one compound, the distance of the substrate's own lines from each other varies by up to about 0.4 eV (0.7 in SrTiO₃). No shift of a surface species from a free molecule was checked against measurements, and such a one also has the error of the face's vacuum level. The lines are for this coverage, and include the field of the species in the other cells. In three PBEsol tests outside metals, a quarter of the coverage moved a line by 0.14 to 0.37 eV, or 14 to 27% of the species' change to the vacuum level. A line also depends on its structure: bonds 0.02 Å shorter moved one molecule's Hf 4f by 0.22 eV.", "substrate": {"about": "Its own lines are of a hole on one atom near the clean slab's middle, which is only 4 Å under its outermost atoms, moved by their initial-state shifts to the mean of that element's atoms there.", "binding_energy_eV": {"Si 2p3/2": {"r²SCAN": 108.64, "HSE06": 108.69, "PBEsol": 108.4}, "O 1s": {"r²SCAN": 537.97, "HSE06": 537.95, "PBEsol": 537.94}}, "electronic_permittivity_in_the_slab's_middle_in_r²SCAN": 2.2, "change_of_the_vacuum_level_from_the_clean_face's_in_r²SCAN_eV": -0.55}, "lines": [{"line": "Si 2p3/2", "atom": "Si1", "which_is": "Si in C3H9O4Si, bonded to 2 O and C, and to O of the surface", "atoms_like_it_with_itself": 1, "bond_lengths_ang": {"O": [1.64, 1.68], "C": [1.84], "surface O": [1.6]}, "height_over_the_clean_face's_outermost_heavy_atom_ang": 1.6, "binding_energy_eV": {"r²SCAN": 108.12, "HSE06": 108.2, "PBEsol": 107.96}, "shifts": [{"from": "the substrate's own line", "eV": {"r²SCAN": -0.52, "HSE06": -0.49, "PBEsol": -0.44}, "initial-state_part_in_r²SCAN_eV": -0.44, "final-state_part_in_r²SCAN_eV": -0.08}, {"from": "free SiMe2(OMe)2's Si bonded to 2 O and 2 C", "eV": {"r²SCAN": 1.31, "HSE06": 1.35, "PBEsol": 1.2}, "initial-state_part_in_r²SCAN_eV": 1.86, "final-state_part_in_r²SCAN_eV": -0.55}], "in_r²SCAN": {"bader_charge_without_and_with_the_hole_e": [3.09, 2.98], "species'_gain_of_bader_electrons_with_the_hole": 0.21, "correction_for_the_hole's_images_already_included_eV": 2.23}}, {"line": "O 1s", "atom": "O2", "which_is": "O in C3H9O4Si, bonded to O and C", "atoms_like_it_with_itself": 1, "bond_lengths_ang": {"O": [1.43], "C": [1.43]}, "hydrogen_bonds": ["accepted from O, 1.97 Å from the H"], "height_over_the_clean_face's_outermost_heavy_atom_ang": 1.1, "binding_energy_eV": {"r²SCAN": 539.91, "HSE06": 540.02, "PBEsol": 539.94}, "shifts": [{"from": "the substrate's own line", "eV": {"r²SCAN": 1.94, "HSE06": 2.07, "PBEsol": 2.0}, "initial-state_part_in_r²SCAN_eV": 2.3, "final-state_part_in_r²SCAN_eV": -0.36}, {"from": "free O3's O bonded to O", "eV": {"r²SCAN": -1.84, "HSE06": -1.74, "PBEsol": -1.83}, "initial-state_part_in_r²SCAN_eV": -0.29, "final-state_part_in_r²SCAN_eV": -1.55}], "in_r²SCAN": {"bader_charge_without_and_with_the_hole_e": [-0.57, -0.32], "species'_gain_of_bader_electrons_with_the_hole": 0.08, "correction_for_the_hole's_images_already_included_eV": 2.23}}, {"line": "C 1s", "atom": "C3", "which_is": "C in C3H9O4Si, bonded to 3 H and O", "atoms_like_it_with_itself": 2, "bond_lengths_ang": {"H": [1.09, 1.09, 1.09], "O": [1.43]}, "height_over_the_clean_face's_outermost_heavy_atom_ang": 1.3, "binding_energy_eV": {"r²SCAN": 292.2, "HSE06": 292.27, "PBEsol": 292.1}, "shifts": [{"from": "free SiMe2(OMe)2's C bonded to 3 H and O", "eV": {"r²SCAN": 0.04, "HSE06": 0.09, "PBEsol": 0.0}, "initial-state_part_in_r²SCAN_eV": 0.8, "final-state_part_in_r²SCAN_eV": -0.76}], "in_r²SCAN": {"bader_charge_without_and_with_the_hole_e": [0.4, -0.61], "species'_gain_of_bader_electrons_with_the_hole": 0.05, "range_of_the_like_atoms'_initial-state_shifts_from_this_one_eV": [0.0, 0.22], "correction_for_the_hole's_images_already_included_eV": 2.22}}, {"line": "O 1s", "atom": "O4", "which_is": "O in C3H9O4Si, bonded to C and Si", "atoms_like_it_with_itself": 1, "bond_lengths_ang": {"C": [1.43], "Si": [1.64]}, "hydrogen_bonds": ["accepted from O, 1.72 Å from the H"], "height_over_the_clean_face's_outermost_heavy_atom_ang": 1.6, "binding_energy_eV": {"r²SCAN": 538.54, "HSE06": 538.54, "PBEsol": 538.61}, "shifts": [{"from": "the substrate's own line", "eV": {"r²SCAN": 0.57, "HSE06": 0.58, "PBEsol": 0.66}, "initial-state_part_in_r²SCAN_eV": 0.43, "final-state_part_in_r²SCAN_eV": 0.14}, {"from": "free SiMe2(OMe)2's O bonded to C and Si", "eV": {"r²SCAN": 0.83, "HSE06": 0.86, "PBEsol": 0.81}, "initial-state_part_in_r²SCAN_eV": 1.49, "final-state_part_in_r²SCAN_eV": -0.66}], "in_r²SCAN": {"bader_charge_without_and_with_the_hole_e": [-1.38, -0.78], "species'_gain_of_bader_electrons_with_the_hole": 0.1, "correction_for_the_hole's_images_already_included_eV": 2.26}}, {"line": "O 1s", "atom": "O5", "which_is": "O in C3H9O4Si, bonded to 2 O", "atoms_like_it_with_itself": 1, "bond_lengths_ang": {"O": [1.43, 1.45]}, "height_over_the_clean_face's_outermost_heavy_atom_ang": 2.4, "doubt": "Its energy was slow to settle, probably as electrons drifted into a level that the hole pulls down. So every functional's value may include some or all of that transfer, and a measured line may be split, or lie higher. ", "binding_energy_eV": {"r²SCAN": 540.89, "HSE06": 541.06, "PBEsol": 540.88}, "shifts": [{"from": "the substrate's own line", "eV": {"r²SCAN": 2.92, "HSE06": 3.11, "PBEsol": 2.94}, "initial-state_part_in_r²SCAN_eV": 3.39, "final-state_part_in_r²SCAN_eV": -0.47}, {"from": "free O3's O bonded to 2 O", "eV": {"r²SCAN": -6.41, "HSE06": -6.47, "PBEsol": -6.37}, "initial-state_part_in_r²SCAN_eV": -4.21, "final-state_part_in_r²SCAN_eV": -2.2}], "in_r²SCAN": {"bader_charge_without_and_with_the_hole_e": [-0.06, 0.02], "species'_gain_of_bader_electrons_with_the_hole": 0.08, "correction_for_the_hole's_images_already_included_eV": 2.25}}, {"line": "O 1s", "atom": "O6", "which_is": "O in C3H9O4Si, bonded to O and Si", "atoms_like_it_with_itself": 1, "bond_lengths_ang": {"O": [1.45], "Si": [1.68]}, "height_over_the_clean_face's_outermost_heavy_atom_ang": 2.5, "doubt": "Its energy was slow to settle, probably as electrons drifted into a level that the hole pulls down. So every functional's value may include some or all of that transfer, and a measured line may be split, or lie higher. ", "binding_energy_eV": {"r²SCAN": 538.88, "HSE06": 539.02, "PBEsol": 538.85}, "shifts": [{"from": "the substrate's own line", "eV": {"r²SCAN": 0.91, "HSE06": 1.07, "PBEsol": 0.91}, "initial-state_part_in_r²SCAN_eV": 1.39, "final-state_part_in_r²SCAN_eV": -0.48}, {"from": "free O3's O bonded to O", "eV": {"r²SCAN": -2.87, "HSE06": -2.74, "PBEsol": -2.92}, "initial-state_part_in_r²SCAN_eV": -1.2, "final-state_part_in_r²SCAN_eV": -1.67}], "in_r²SCAN": {"bader_charge_without_and_with_the_hole_e": [-0.81, -0.46], "species'_gain_of_bader_electrons_with_the_hole": 0.09, "correction_for_the_hole's_images_already_included_eV": 2.27}}, {"line": "C 1s", "atom": "C7", "which_is": "C in C3H9O4Si, bonded to 3 H and Si", "atoms_like_it_with_itself": 1, "bond_lengths_ang": {"H": [1.09, 1.09, 1.09], "Si": [1.84]}, "height_over_the_clean_face's_outermost_heavy_atom_ang": 2.3, "binding_energy_eV": {"r²SCAN": 290.3, "HSE06": 290.35, "PBEsol": 290.34}, "shifts": [{"from": "free SiMe2(OMe)2's C bonded to 3 H and Si", "eV": {"r²SCAN": 0.38, "HSE06": 0.41, "PBEsol": 0.35}, "initial-state_part_in_r²SCAN_eV": 0.99, "final-state_part_in_r²SCAN_eV": -0.61}], "in_r²SCAN": {"bader_charge_without_and_with_the_hole_e": [-0.82, -1.44], "species'_gain_of_bader_electrons_with_the_hole": 0.08, "correction_for_the_hole's_images_already_included_eV": 2.29}}, {"line": "O 1s", "atom": "O8", "which_is": "surface O bonded to Si, and to Si of the species", "atoms_like_it_with_itself": 1, "bond_lengths_ang": {"Si": [1.61], "species Si": [1.6]}, "height_over_the_clean_face's_outermost_heavy_atom_ang": 0.0, "binding_energy_eV": {"r²SCAN": 538.08, "HSE06": 538.04, "PBEsol": 538.06}, "shifts": [{"from": "the substrate's own line", "eV": {"r²SCAN": 0.1, "HSE06": 0.09, "PBEsol": 0.12}, "initial-state_part_in_r²SCAN_eV": 0.05, "final-state_part_in_r²SCAN_eV": 0.05}], "in_r²SCAN": {"bader_charge_without_and_with_the_hole_e": [-1.63, -0.9], "correction_for_the_hole's_images_already_included_eV": 2.11}}], "agreement_of_the_functionals": {"shifts_whose_sign_they_agree_on": 11, "shifts_whose_sign_they_disagree_on": 0, "other_shifts_within_0.1_eV_of_zero_in_one_or_more": 2, "their_mean_span": "0.11 eV, or 7% of the shifts' mean size"}, "clean_face's_top_atoms'_binding_energies_in_r²SCAN_eV": ["O bonded to H and Si, 0.3 Å deep: 538.52", "Si bonded to 4 O, 1.4 Å deep: 108.74", "O bonded to 2 Si, 1.3 Å deep: 538.13", "Si bonded to 4 O, 1.8 Å deep: 108.64", "O bonded to 2 Si, 1.9 Å deep: 538.04", "Si bonded to 4 O, 2.3 Å deep: 108.73", "O bonded to 2 Si, 2.9 Å deep: 537.98", "Si bonded to 4 O, 2.9 Å deep: 108.63"], "structure": {"about": "In Å, with z along the outward normal. The atoms with lines are numbered, and the rest of the species and the slab's nearest atoms follow.", "cell_ang": [[12.857, 0.0, 0.0], [-2.052, 12.692, 0.0], [0.0, 0.0, 22.0]], "atoms": ["Si1 0.00 0.00 0.00", "O2 -1.02 2.91 -0.42", "C3 -0.13 4.01 -0.21", "O4 -1.52 -0.62 0.00", "O5 -1.15 2.18 0.81", "O6 0.04 1.36 0.99", "C7 1.28 -1.09 0.75", "O8 0.29 0.37 -1.53", "H 2.25 -0.94 0.27", "H 1.39 -0.90 1.81", "H 0.99 -2.14 0.61", "H -0.53 4.68 0.56", "H -0.10 4.51 -1.17", "H 0.86 3.65 0.06", "C -2.18 -1.01 1.21", "H -3.12 -1.47 0.93", "H -2.37 -0.14 1.84", "H -1.57 -1.74 1.76", "Si 0.44 1.12 -2.94", "H -2.67 -0.21 -1.21", "H -2.86 3.22 -1.02", "H 1.49 -3.04 -1.56", "O 0.47 5.42 -3.54", "O 0.66 0.02 -4.10", "O 1.68 2.16 -2.85", "O -0.92 1.93 -3.29", "O 0.56 -3.17 -1.81", "O -2.04 5.29 -2.87", "O -3.40 0.04 -1.82", "O -3.61 3.65 -1.47", "O 3.76 -2.82 -1.54", "O 2.26 6.46 -1.86", "Si -0.99 6.04 -3.84", "Si 2.02 5.81 -3.34", "O 2.80 -1.22 -3.30", "Si 1.63 -1.23 -4.42"]}, "run_times": ["the ground state of a slab in VASP, in PBEsol and then r²SCAN and then HSE06, with its answer to a field (128 atoms): 1,029 s on 16 vCPUs (Intel Xeon).", "a core hole of a slab in VASP, in PBEsol and then r²SCAN and then HSE06, 8 runs (128 atoms): 576 to 1,233 s each on 16 vCPUs (AMD EPYC, Intel Xeon)."]}